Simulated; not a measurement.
{"formula": "SrPdSi2", "space_group": "Cmcm", "property": "plasma frequency and Fermi velocity", "method": {"name": "r²SCAN", "program": "The DFT code and BoltzTraP2 26.3.1", "known_error": "In our tests on 28 metals, its plasma frequencies missed the measured ones by 13% in the median and were mostly too high, most of all in the magnets Fe and FeSn, at 1.7 and 2.6 times the measured."}, "notes": ["BoltzTraP2 interpolated the bands from 572 irreducible k-points. The sums over the Fermi surface are at 300 K, without spin–orbit coupling. The plasma frequency is Drude's, unscreened. All electrons are taken to have one mean free path λ, which isn't calculated. Correlations that make electrons heavier are left out."], "values": {"plasma_frequency_eV": 4.88, "rms_fermi_velocity_1e5_m_per_s": 6.65, "resistivity_times_mean_free_path_1e-16_ohm_m2": 14.5, "lowest_plasma_frequency_eV": 3.26, "highest_plasma_frequency_eV": 5.89, "resistivity_times_mean_free_path_along_best_axis_1e-16_ohm_m2": 10.0, "resistivity_times_mean_free_path_along_worst_axis_1e-16_ohm_m2": 27.4}, "structure": {"cell": {"a": 4.419, "b": 17.749, "c": 4.099}, "sites": [["Sr", "4c", 0, 0.1057, 0.25], ["Pd", "4c", 0, 0.3217, 0.25], ["Si", "4c", 0, 0.4625, 0.25], ["Si", "4c", 0, 0.7519, 0.25]], "relaxed_in": "r²SCAN", "starting_structure": "a calculated one from the Alexandria database"}, "ground_state": {"method": "r²SCAN", "program": "dft", "energy_above_hull_meV_per_atom": 43, "magnetic_order": "none"}, "notes_on_the_results": {"notes": ["The plasma frequency is 5.89 eV along c, 5.10 along a and 3.26 along b, with a root mean square of 4.88. On their own k-mesh, these sums have 0.41 states per eV and atom at the Fermi level.", "The resistivity times λ is 10.0 × 10⁻¹⁶ Ω m² along c, 14.2 along a and 27.4 along b, with a harmonic mean of 14.5."]}, "run_times": {"this_property": ["r²SCAN single point with band energies (8 atoms, 270 k-points, bands at 88 k-points): 16 s on 4 vCPUs (AMD EPYC).", "r²SCAN single point with band energies, 4 runs (8 atoms, 270 k-points): from 8 s (bands at 216 k-points) to 11 s (bands at 572 k-points) on 16 vCPUs (AMD EPYC), summing to 35 s.", "BoltzTraP2, band interpolation and Boltzmann transport, 3 runs (8 atoms, 5 bands): from 8 s (88 irreducible k-points) to 9 s (216 irreducible k-points) on 4 vCPUs (Intel Xeon), summing to 25 s.", "Together these used 12 vCPU-minutes."]}}